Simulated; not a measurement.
{"formula": "Li2YInS4", "space_group": "P2/m", "property": "refractive index and optical absorption", "method": {"name": "r²SCAN by independent particles, moved to HSE06's gap, without excitons, local fields, phonons or spin–orbit coupling", "program": "dft", "known_error": "In our tests on 54 crystals with direct gaps over 1.2 eV, it missed the refractive index measured below the gap by 3% on average, while Abbe numbers were about a quarter too high, and absorption near the edge was often only half the measured."}, "notes": ["The onsets share the error of HSE06's gap. In our tests on 150 semiconductors to which it gave 1 to 4 eV, HSE06 missed the measured gap by 0.3 eV on average, and was up to about 1 eV too narrow in ionic ones.", "Coordinates of k are in the reciprocal axes of the conventional cell.", "The remaining notes are on the crystal's structure and ground state.", "The gap in r²SCAN is typically 20 to 30% too narrow, by our tests."], "values": {"refractive_index_at_long_wavelengths": 2.42, "electronic_permittivity": 5.84, "refractive_index_at_589_nm": 2.57, "refractive_index_at_589_nm_by_polarisation": {"nearly perpendicular to the bc plane": 2.5, "along b": 2.6, "at 9° from c": 2.6}, "birefringence_at_long_wavelengths": 0.083, "birefringence_at_589_nm": 0.108, "abbe_number": null, "onset_of_direct_absorption_at_1_per_μm_eV": 2.67, "onset_above_band_gap_eV": 0.38, "onset_of_direct_absorption_at_10_per_μm_eV": 3.56, "direct_absorption_at_589_nm_per_μm": 0, "efficiency_of_an_ideal_solar_cell_0.5_μm_thick_by_direct_absorption_percent": 7.9}, "structure": {"cell": {"a": 6.586, "b": 3.831, "c": 6.604, "beta": 109.58}, "sites": [["Li", "1a", 0, 0, 0], ["Li", "1f", 0, 0.5, 0.5], ["Y", "1e", 0.5, 0.5, 0], ["In", "1g", 0.5, 0, 0.5], ["S", "2m", 0.248, 0, 0.7462], ["S", "2n", 0.2558, 0.5, 0.2636]], "relaxed_in": "r²SCAN", "starting_structure": "a calculated one from the Alexandria database"}, "ground_state": {"method": "r²SCAN", "program": "dft", "energy_above_hull_meV_per_atom": 43, "magnetic_order": "none"}, "notes_on_the_results": {"notes": ["Every transition is moved up by 0.47 eV, which makes the least direct gap 2.53 eV, as in HSE06. The band gap in HSE06 is 2.29 eV, and without phonons nothing is absorbed between the two.", "The transition across r²SCAN's least direct gap, at the zone-boundary point k = (0.5, 0.5, −0.5), is forbidden or nearly so: its Kane energy 2|p|²/m is under 0.01 eV. The first transition at that point whose mean Kane energy is 1 eV or more lies 1.02 eV higher.", "Some polarisation reaches 1 per μm at 2.61 eV, and at 2.72 eV all of them do, a spread of 0.11 eV. The first polarisation lies at 40° from c and the last along b, 90° apart.", "Up to 10 eV, the mean ε₂, smoothed by 0.1 eV, has a peak of 11 at 7.0 eV.", "The mean index rises by 0.1593 from 656 to 486 nm, for an Abbe number of 9.8, which doesn't count, since the crystal absorbs at or near those wavelengths.", "Sunlight (AM1.5G) offers 9.1 mA/cm² above the band gap of 2.29 eV, of which a film 500 nm thick on a mirror, with no reflection at its front, absorbs 4.4 by direct transitions. With only the radiative loss of a perfect absorber with that gap, a film's efficiency would be 7.9%."]}, "run_times": {"this_property": ["HSE06 single point with band energies (8 atoms, 54 k-points, bands at 9 k-points): 9 s on 16 vCPUs (Intel Xeon).", "r²SCAN single point with independent-particle optics (8 atoms, 120 k-points, 60-point k-mesh for the optics, 63 bands, k·p interpolation between the k-points): 49 s on 4 vCPUs (Intel Xeon).", "r²SCAN single point with independent-particle optics (8 atoms, 120 k-points, 1 k-point for the optics, 19 empty bands): 18 s on 4 vCPUs (Intel Xeon).", "Together these used 6.9 vCPU-minutes."]}}